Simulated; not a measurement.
{"formula": "Na2LaPuO6", "space_group": "P2_1/c", "property": "Bader charges", "method": {"name": "r²SCAN+U (U = 1 eV on Pu), with Bader's analysis of the density", "program": "our DFT code", "known_error": "In our tests on over 100 crystals, our DFT code's and VASP's mean charges of an element differed by 0.01 e in the median, and by about 0.3 e at most, in perchlorates, where our DFT code's match a calculation with all the electrons."}, "notes": ["A Bader charge is not an oxidation state: in a salt it's usually smaller, and in an alloy it also counts how the atoms share the space.", "Our own script averages the atoms' charges, and gives any maximum of the density on a bond between two like atoms of a non-metal or metalloid to those atoms.", "The values leave out spin–orbit coupling.", "The remaining notes are on the crystal's structure and ground state.", "With spin–orbit coupling a gap in r²SCAN+U is usually too narrow, so it needn't be nearer the real one than the gap without.", "r²SCAN+U can choose the wrong magnetic order, or give one to a crystal that really has none."], "caution": "The crystal's structure or ground state is in some doubt; see the notes after the results.", "values": {"mean_charges_e": {"Na": 0.89, "La": 2.19, "Pu": 2.76, "O": -1.12}, "mean_basin_volumes_Å3": {"Na": 8.6, "La": 19.1, "Pu": 13.0, "O": 15.8}}, "structure": {"cell": {"a": 5.765, "b": 5.999, "c": 10.139, "beta": 124.67}, "sites": [["Na", "4e", 0.2467, 0.0429, 0.7406], ["La", "2a", 0, 0, 0], ["Pu", "2d", 0.5, 0, 0.5], ["O", "4e", 0.1644, 0.0615, 0.2751], ["O", "4e", 0.2581, 0.6689, 0.0473], ["O", "4e", 0.4103, 0.2209, 0.0718]], "relaxed_in": "r²SCAN+U (U = 1 eV on Pu)", "starting_structure": "a calculated one from the Alexandria database"}, "ground_state": {"method": "r²SCAN+U", "program": "our DFT code", "energy_above_hull_meV_per_atom": 54, "magnetic_order": "antiferromagnetic"}, "notes_on_the_results": {"notes": ["The remaining notes are on the crystal's structure and ground state.", "The ground state's moments on plutonium are the spins alone, without the orbital moments that spin–orbit coupling brings. The real moments on plutonium, and their order, may be quite different, or they may vanish.", "The ground state's band edges weren't searched for again with spin–orbit coupling, so its gap with that may be too wide."]}, "run_times": {"this_property": ["Our DFT code, r²SCAN+U single point with Bader charges (40 atoms, 80 k-points, spin-polarised): 60 s on 16 vCPUs (AMD EPYC)."]}}